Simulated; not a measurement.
{"formula": "FeAsP", "space_group": "P2/m", "property": "refractive index and optical absorption", "method": {"name": "r²SCAN by independent particles, moved to HSE06's gap, without excitons, local fields, phonons or spin–orbit coupling", "program": "dft"}, "notes": ["The onsets share the error of HSE06's gap. In our tests on eight compounds of Cr, Fe, Co or Ni without moments, HSE06's gap was always wider than the measured one, by 0.5 to 2.3 eV, about as much as it lay above plain r²SCAN's.", "Coordinates of k are in the reciprocal axes of the conventional cell.", "The remaining notes are on the crystal's structure and ground state.", "r²SCAN puts the magnetic metals Cr, Fe and Co too low in energy beside many of their compounds, so one that has been made can seem unstable, most of all where that element is among its competing phases."], "caution": "Some of these results are doubtful; see the notes after them.", "values": {"refractive_index_at_long_wavelengths": 3.97, "electronic_permittivity": 15.8, "refractive_index_at_589_nm": 4.74, "refractive_index_at_589_nm_by_polarisation": {"along b": 4.41, "at 8° from a": 4.69, "nearly perpendicular to the ab plane": 5.11}, "birefringence_at_long_wavelengths": 0.258, "birefringence_at_589_nm": 0.704, "abbe_number": null, "onset_of_direct_absorption_at_1_per_μm_eV": 1.74, "onset_above_band_gap_eV": 0.56, "onset_of_direct_absorption_at_10_per_μm_eV": 2.13, "direct_absorption_at_589_nm_per_μm": 8.9, "efficiency_of_an_ideal_solar_cell_0.5_μm_thick_by_direct_absorption_percent": 16.9}, "structure": {"cell": {"a": 5.091, "b": 2.802, "c": 5.808, "beta": 91.38}, "sites": [["Fe", "1a", 0, 0, 0], ["Fe", "1h", 0.5, 0.5, 0.5], ["As", "2m", 0.1786, 0, 0.6386], ["P", "2n", 0.3274, 0.5, 0.1301]], "relaxed_in": "r²SCAN", "starting_structure": "a calculated one from the Open Quantum Materials Database"}, "ground_state": {"method": "r²SCAN", "program": "dft", "energy_above_hull_meV_per_atom": 62, "magnetic_order": "none"}, "notes_on_the_results": {"notes": ["The shift to HSE06's gap, of 1.00 eV, is probably set by d or f levels. It would then be false for the other transitions, and this spectrum far from the real one.", "Every transition is moved up by 1.00 eV, which makes the least direct gap 1.73 eV, as in HSE06. The band gap in HSE06 is 1.18 eV, and without phonons nothing is absorbed between the two.", "The transition across r²SCAN's least direct gap, at a point near k = (0.02, 0.26, −0.24), is weak: its Kane energy 2|p|²/m is 0.08 eV, as a mean over polarisations. The first transition at that point whose mean Kane energy is 1 eV or more lies 1.86 eV higher.", "Some polarisation reaches 1 per μm at 1.73 eV, and at 2.03 eV all of them do, a spread of 0.30 eV. The first polarisation lies at 3° from c and the last along a, 87° apart.", "Up to 9 eV, the mean ε₂, smoothed by 0.1 eV, has a peak of 33 at 4.5 eV.", "Light of 589 nm lies above the direct gap, so the index there is the real part of a complex one, which we haven't tested and which can change fast with the wavelength. The mean index doesn't rise from 656 nm to 486, where it is 4.58 and 4.55, so it has no Abbe number.", "Sunlight (AM1.5G) offers 40.9 mA/cm² above the band gap of 1.18 eV, of which a film 500 nm thick on a mirror, with no reflection at its front, absorbs 21.1 by direct transitions. With only the radiative loss of a perfect absorber with that gap, a film's efficiency would be 16.9%. With so indirect a gap a real film also absorbs with a phonon's help, as silicon does, and could be far more efficient. That is as uncertain as the absorption near the edge.", "The shift exceeds the gap that it corrects, so the strength of the absorption near the edge is uncertain.", "If this gap lies between the filled and the empty d levels of Fe, HSE06 may overstate it, since in pyrite it sets such levels over 1 eV farther apart than GW does (Zhang and Jiang, 2021, Front. Chem. 9, 747972). The onsets would then be too high, and the index too low.", "The remaining notes are on the crystal's structure and ground state.", "Another structure of this formula, one from Alexandria in space group Pmn2_1, lies 31 meV per atom below the crystal.", "In r²SCAN, a gap as narrow as this crystal's is often half the real one, or less."], "on_the_method": {"known_error": "In our test on pyrite, in which so large a shift was set by d levels, this method put the edge of absorption over 1 eV too high."}}, "run_times": {"this_property": ["HSE06 single point with band energies (6 atoms, 200 k-points, bands at 8 k-points): 17 s on 16 vCPUs (AMD EPYC).", "r²SCAN single point with independent-particle optics (6 atoms, 360 k-points, 180-point k-mesh for the optics, 65 bands, k·p interpolation between the k-points): 30 s on 4 vCPUs (AMD EPYC).", "r²SCAN single point with independent-particle optics (6 atoms, 360 k-points, 1 k-point for the optics, 19 empty bands): 18 s on 4 vCPUs (AMD EPYC).", "Together these used 7.7 vCPU-minutes."]}}